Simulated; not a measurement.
{"formula": "La2ZrFe9", "space_group": "R-3m", "property": "relaxed structure and formation energy", "method": {"name": "r²SCAN", "program": "dft", "known_error": "On magnetic metals in our tests, it missed measured formation enthalpies by 0.08 eV per atom and volumes by 2% on average. Its competing phases and elements may have used any of our builds. Put on one zero, their energies agreed within 0.13 meV per atom in nine of ten, but about one magnetic run in fifty ended in another state."}, "notes": ["A learned potential took the relaxation's first steps, and DFT finished it. No distortion of lower symmetry was looked for, except any that an order of spins or orbitals brings, so the crystal may be unstable against one.", "The hull is built from a list of measured and predicted phases of these elements, in the same method. Most of those were relaxed by a learned potential and then loosely by DFT, which in a few left the potential's cell as it was.", "In our tests the cohesive energies of 22 transition metals missed by 0.4 eV per atom on average, and a compound carries its elements' errors in proportion.", "The states at the Fermi level are averaged over about 0.1 eV.", "A label such as Fe1 counts that element's sites, in the structure's order.", "Our list of phases has no other structure of this formula, so none was compared.", "r²SCAN puts the magnetic metals Cr, Fe and Co too low in energy beside many of their compounds, so one that has been made can seem unstable, most of all where that element is among its competing phases. In our tests, the formation energies of CoSb, Co₂P, Zr₂Co, HfCo₂, FeGe, FeSi and Cr₃Si lay about 0.1 to 0.2 eV per atom above measured ones, but those of Pt's alloys with Cr or Fe (CrPt₃, FePt, FePt₃ and Fe₃Pt) lay about as far below.", "r²SCAN can give a metal moments that are too large, or that the real one lacks, and can choose the wrong order."], "structure": {"cell": {"a": 5.086, "c": 25.506}, "sites": [["La", "6c", 0, 0, 0.1401], ["Zr", "3a", 0, 0, 0], ["Fe", "3b", 0, 0, 0.5], ["Fe", "6c", 0, 0, 0.3328], ["Fe", "18h", 0.1645, 0.8355, 0.4107]], "relaxed_in": "r²SCAN", "before_relaxation": {"source": "a guess, made by putting other elements into a known structure and scaling its cell", "space_group": "R-3m", "cell": {"a": 5.024, "c": 25.302}, "sites": [["La", "6c", 0, 0, 0.1386], ["Zr", "3a", 0, 0, 0], ["Fe", "3b", 0, 0, 0.5], ["Fe", "6c", 0, 0, 0.3327], ["Fe", "18h", 0.166, 0.834, 0.4133]]}}, "values": {"formation_energy_eV_per_atom": 0.121, "energy_above_hull_meV_per_atom": 178, "cohesive_energy_eV_per_atom": 4.51, "band_gap_eV": 0.0, "states_at_fermi_level_per_eV_per_atom": 0.79, "unenhanced_sommerfeld_coefficient_mJ_per_K2_per_mol_of_atoms": 1.85, "density_g_per_cm3": 7.6, "volume_Å3_per_atom": 15.87, "magnetic_order": "ferrimagnetic", "kind_of_order_is_decided_in_this_method": true, "net_moment_μB_per_formula_unit": 20.07, "dimensions_of_bonding": 3, "is_polar": false, "nearest_neighbours_Å": {"Fe–Fe": 2.46, "Zr–Fe": 2.94, "La–Fe": 3.0}, "neighbours": {"La": "12 Fe (6 at 3.00, 3 at 3.01 and 3 at 3.31 Å), 3 La at 3.23 Å and 1 Zr at 3.57 Å", "Zr": "18 Fe (6 at 2.94 and 12 at 3.22 Å) and 2 La at 3.57 Å", "Fe1": "6 Fe at 2.70 Å and 6 La at 3.01 Å [icosahedron]", "Fe2": "9 Fe (6 at 2.46 and 3 at 2.94 Å) and 3 Zr at 2.94 Å", "Fe3": "7 Fe at 2.46 to 2.70 Å, 3 La (2 at 3.00 and 1 at 3.31 Å) and 2 Zr at 3.22 Å [icosahedron]"}, "lowest_mixture_of_other_formulas": [{"formula": "ZrFe5", "space_group": "F-43m", "share_of_atoms": 0.5, "formation_energy_eV_per_atom": -0.113, "structure_is_by_analogy": true}, {"formula": "Fe", "share_of_atoms": 0.333}, {"formula": "La", "share_of_atoms": 0.167}], "energy_above_that_mixture_meV_per_atom": 178}, "notes_on_the_results": {"notes": ["The formation energy is relative to double hcp La, ω-Zr (lower in r²SCAN than its usual form) and ferromagnetic bcc Fe."]}, "run_times": {"relaxation_and_ground_state": ["The learned potential PET-OMat, first guess at the structure, which DFT may not use (12 atoms): 10 s on 4 vCPUs (AMD EPYC).", "r²SCAN single point, 2 runs (12 atoms, spin-polarised): 27 s (50 k-points) and 46 s (196 k-points, light settings) on 4 vCPUs (AMD EPYC).", "r²SCAN relaxation, 4 runs (12 atoms, 242 k-points, spin-polarised): from 16 s (6 steps) to 45 s (9 steps) on 16 vCPUs, summing to 2.0 min.", "r²SCAN single point, 10 runs (12 atoms, light settings): from 11 s (196 k-points) to 34 s (196 k-points, spin-polarised) on 4 vCPUs (AMD EPYC), summing to 4.0 min.", "r²SCAN single point, 8 runs (spin-polarised): from 14 s (24 atoms, 98 k-points, light settings) to 31 s (12 atoms, 500 k-points) on 16 vCPUs, summing to 2.6 min.", "r²SCAN single point with band energies (12 atoms, 500 k-points, bands at 150 k-points, spin-polarised): 23 s on 16 vCPUs (AMD EPYC).", "Together these used 1.7 vCPU-hours."]}}